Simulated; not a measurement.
{"film": "amorphous In–Ga–Zn oxide (In:Ga:Zn = 5:1:3)", "defect": "an oxygen vacancy", "method": "Plane-wave PAW DFT in VASP 6.6.1, with the potentials In_d, Ga_d_GW, Zn, O and H, at 450 eV, in a periodic amorphous cell of about 72 metal atoms, made self-consistent at the one k-point (¼, ¼, ¼). Each run begins with a rough one in PBEsol, which in a charged cell gives a BRMIX warning, as it starts from neutral atoms. Every run is a single point at a structure that r²SCAN relaxed in our DFT code, in a cell that a learned potential had quenched. A defect's structure is a minimum from a search about one site. It needn't be the lowest there, nor its charge the stable one. The cell has one defect for about 100 O, and a uniform background cancels any charge. Its O are matched to the perfect film's by the least movement, which also names any vacant site, and a distance from the defect is from the nearest of that site and its H. r²SCAN and LAK are meta-GGAs, and HSE06 is a screened hybrid. A quadrupole coupling, as NMR sees it, is C_Q = eQV_zz/h, where V_zz is the largest principal value in size of the electric field gradient at the nucleus, with the atoms at rest and no spin. η is that tensor's asymmetry, from 0 to 1, and near 1 the sign of C_Q means little. Q is 2.85783 for ²H, −25.58 for ¹⁷O, 772 for ¹¹⁵In, 107 for ⁷¹Ga and 122 for ⁶⁷Zn, in mb (Pyykkö, Mol. Phys. 116, 1328, 2018), the last good to 8%. The cores are frozen, so their polarisation is left out. The atoms described are any H, any hydroxyl's O, the nearest metal to any H on metal and, where electrons are trapped, the nearby metal or pair of metals whose spheres gain most s electrons in r²SCAN. Beside an H, those must also match the metals that hold the electrons in our DFT code. If that leaves no O or no metal, the most changed one is added, which is that within 4 Å whose 1s level the defect moves most, up or down. In, Ga and Zn count as bonded to O within 2.65, 2.35 and 2.5 Å, and to H within 2.45, 2.2 and 2.25, and H to O within 1.3.", "film's_making": "The film is modelled by 6 cubic, periodic and stoichiometric cells of 168 atoms, with no surface and no hydrogen of their own. A learned potential cooled each from a melt, at 10 K/ps from 1,900 to 700 K, at no pressure. 2 more of this film's cells were dropped for beginning to crystallise. r²SCAN relaxed the cells to zero pressure, though a cube keeps a shear stress of about 1 GPa, and aged them: it put a vacancy (neutral, and +2) or a proton at each O, or a hydride beside each metal atom, relaxed, undid that and relaxed again, and kept any form that was over 0.04 eV lower with no O–O or metal–metal bond. A wider search can still find lower ones. A sputtered or ALD film isn't made so, and its structure may differ.", "known_errors": "Against PySCF's r²SCAN with all electrons in 11 small molecules, the gradients at In, Ga and Zn were on average 10 to 12% too small with the usual potentials, and 2 to 4% with semicore ones, which free the next s and p shells. With either they were about 4% too small at O, and 3% too large at H. In four cells of amorphous InGaZnO₄, semicore potentials raised In's by 10%, Ga's by 9% and Zn's by 4%. No value here is corrected for that. In five defects' cells with the usual potentials, a cutoff of 600 eV or four k-points moved an element's in r²SCAN by under 1% on average. No larger cell was tried, and no second code has repeated a film.", "lab_check": "Against seven measured couplings of Zn, Ga and O in crystalline oxides and hydroxides, r²SCAN's median miss was 20%, which misses our bar of 15%, LAK's 20% and HSE06's 18%. r²SCAN's were 20 to 26% too small at three Ga, 43% at the one Zn, and up to 17% too large at three O. With semicore potentials, which we tried afterwards, its median miss was 18%. We found none at In or H, or in a film.", "series": "Quadrupole couplings: oxygen vacancies in amorphous In–Ga–Zn oxide (In:Ga:Zn = 5:1:3)", "cell": {"name": "cell 3, site 164", "atoms_with_no_defect": "In40 Ga8 Zn24 O96", "side_Å": 12.96, "film's_density_g/cm³": 6.31}, "charge": "0", "metals_about_the_vacant_site_in_the_perfect_film": "In3Ga", "atoms_within_4_Å_of_the_defect_or_described_below,_by_their_numbers_in_this_cell,_xyz_in_Å": "the vacant site: 0.00 0.00 0.00; In 5: 0.57 -1.35 1.35; In 21: -1.06 0.96 1.56; In 17: -1.66 -1.12 -1.20; O 131: -2.27 0.63 -0.25; O 165: -0.34 0.06 -2.54; Ga 45: 1.33 0.83 -2.07; O 132: -0.61 -2.59 -0.08; O 140: 0.16 2.62 1.07; O 90: 2.40 0.44 1.71; O 123: 2.50 1.51 -0.77; O 100: 2.31 -0.88 -1.86; O 72: -2.16 -0.83 2.20; O 146: 2.25 -2.26 0.53; O 129: 0.36 2.56 -2.22; In 39: 3.44 -0.39 0.02; In 10: 2.30 2.59 0.95; Zn 62: -0.11 3.60 -0.68; Zn 69: -1.45 1.88 -2.97; Zn 53: 2.23 -2.81 -1.41; O 111: -3.26 -2.12 0.19", "about_this_form": ["In r²SCAN this form's highest filled level lies over the conduction edge or within 0.3 eV of it, so in a larger cell the band may take its electrons."], "nuclei": [{"nucleus": "¹⁷O of atom 132", "is": "the most changed O within 4 Å", "neighbours_(and_how_many_O_each_metal_has)": "Zn at 1.97 Å (4 O), In at 2.13 Å (5 O), In at 2.22 Å (4 O), In at 2.35 Å (6 O)", "from_the_defect_Å": 2.66, "in_the_perfect_film": "Zn at 1.94 Å (4 O), In at 2.19 Å (6 O), In at 2.22 Å (6 O), In at 2.22 Å (6 O)", "moved_from_there_Å": 0.17, "in_the_perfect_film_in_r²SCAN": {"C_Q_MHz": 2.77, "η": 0.2}, "C_Q_MHz": {"r²SCAN": 3.49, "LAK": 3.36, "HSE06": 3.54}, "η": {"r²SCAN": 0.49, "LAK": 0.5, "HSE06": 0.53}}, {"nucleus": "¹¹⁵In of atom 5", "is": "a metal with a share of the trapped electrons", "neighbours": "O at 2.08, 2.22, 2.28 and 2.59 Å; nearest metal In at 2.84 Å", "from_the_defect_Å": 2.0, "in_the_perfect_film": "O at 2.09, 2.16, 2.20, 2.22, 2.22 and 2.23 Å; nearest metal In at 2.99 Å", "moved_from_there_Å": 0.19, "s_electrons_gained_in_r²SCAN": 0.23, "in_the_perfect_film_in_r²SCAN": {"C_Q_MHz": 151, "η": 0.84}, "C_Q_MHz": {"r²SCAN": -373, "LAK": -387, "HSE06": -403}, "η": {"r²SCAN": 0.6, "LAK": 0.57, "HSE06": 0.59}}, {"nucleus": "¹¹⁵In of atom 21", "is": "a metal with a share of the trapped electrons", "neighbours": "O at 2.11, 2.20, 2.20, 2.22 and 2.49 Å; nearest metal In at 2.84 Å", "from_the_defect_Å": 2.12, "in_the_perfect_film": "O at 2.09, 2.16, 2.16, 2.18 and 2.19 Å; nearest metal Zn at 2.99 Å", "moved_from_there_Å": 0.24, "s_electrons_gained_in_r²SCAN": 0.06, "in_the_perfect_film_in_r²SCAN": {"C_Q_MHz": 233, "η": 0.97}, "C_Q_MHz": {"r²SCAN": -203, "LAK": -198, "HSE06": -212}, "η": {"r²SCAN": 0.81, "LAK": 0.91, "HSE06": 0.85}}], "other_atoms_within_4_Å": {"columns": "the atom (and its neighbours), its distance from the defect in Å, C_Q in MHz in the perfect film in r²SCAN, the same here in r²SCAN, LAK and HSE06, and η here in r²SCAN", "rows": ["In 17 (5 O, was 6 O) 2.33 -81 -169 -167 -181 0.58", "O 131 (In2Zn, was In3Zn) 2.37 -2.76 4.66 4.36 4.83 0.42", "O 165 (InGaZn2) 2.56 1.98 3.68 3.48 3.81 0.70", "Ga 45 (5 O) 2.60 -15.4 24.1 24.2 25.0 0.71", "O 140 (In2Zn2) 2.83 2.15 1.81 1.56 1.95 0.40", "O 90 (In3Ga, was In2Ga) 2.98 3.52 -2.93 -2.85 -3.15 0.74", "O 123 (In2Ga) 3.02 -3.38 -3.50 -3.36 -3.64 0.16", "O 100 (In2GaZn) 3.09 2.59 2.03 1.85 2.16 0.51", "O 72 (In3Zn) 3.19 3.65 1.68 1.55 1.87 0.72", "O 146 (In2Zn2) 3.23 -3.06 -2.79 -2.64 -2.86 0.47", "O 129 (InGaZn2) 3.41 3.23 3.39 3.22 3.54 0.33", "In 39 (6 O) 3.46 215 -152 -150 -160 0.72", "In 10 (6 O, was 5 O) 3.60 -334 -317 -315 -333 0.27", "Zn 62 (4 O) 3.66 24.4 -21.9 -22.1 -22.8 0.67", "Zn 69 (5 O) 3.80 -10.3 -8.1 -8.4 -8.4 0.37", "Zn 53 (4 O) 3.85 -12.3 12.4 12.6 12.8 0.94", "O 111 (In4) 3.89 2.50 2.37 2.28 2.47 0.72"]}, "run_times": ["r²SCAN ground state, with core levels and field gradients, in VASP, 2 runs (167 to 168 atoms): 543 to 796 s each on 16 vCPUs (AMD EPYC, Intel Xeon).", "LAK ground state, with core levels and field gradients, in VASP (167 atoms): 844 s on 16 vCPUs (AMD EPYC).", "HSE06 ground state, with core levels and field gradients, in VASP (167 atoms): 2,534 s on 16 vCPUs (Intel Xeon)."]}